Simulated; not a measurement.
{"material": "amorphous B₀.₆Si₀.₄O₁.₄₆N₀.₁₆ on 4H-SiC", "family": "amorphous insulators on GaN and silicon carbide", "design": {"channel": "4H-SiC", "host": "B", "guest": "Si", "share": 0.4, "nitrogen": 0.1}, "what": "one periodic stack of amorphous B₀.₆Si₀.₄O₁.₄₆N₀.₁₆ and 4H-SiC(0001), with two interfaces", "formula": "B27C120H24N9O75Si138", "method": "Quenched from the melt with the learned potential PET-MAD, and partly relaxed in r²SCAN with the channel's inner planes held. The barriers use this stack's line-up, HSE06 edges for the channel, and dielectric-dependent PBE0 edges for the vibrating glass. The channel is two mirrored halves, whose backs are capped with hydrogen and face each other across a gap.", "check_against_measurements": {"summary": "Barriers for holes were compared with 18 photoemission values from three groups, mostly of simple oxides on GaN. A change of insulator within one group's values was 0.63 eV off, against 1.03 eV for predicting no change, but among the metal oxides alone it was hardly better than predicting no change. Barriers for electrons failed the same check (1.6 eV off, no better than no change), and oxynitrides, the interface's own dipole and the other properties are unchecked.", "properties": {"barrier for holes": {"bar": "missed, with an error in a change of 0.63 eV, where 0.5 was allowed and predicting no change gives 1.03", "least_change_taken_as_resolved": "0.65 eV"}}, "failed": {"barrier for electrons": "an error in a change of 1.63 eV, against a bar of 0.50 and 1.60 for predicting no change"}}, "known_limit": "Against 12 measured cases on GaN and SiC, ten of this method's conduction edges were within about 0.8 eV, as often high as low. MgO's was about 3 eV too low, and that of an oxide of Al and Ti 1.5 eV too high. So a change in the barrier for electrons between insulators was no better than predicting none.", "caveats": ["By our own rule, a cell is partly crystallised if its cations' strongest Bragg peak is over half a perfect crystal's. Glassy ones have 0.15 to 0.4 of it, and some lie between.", "The hybrid's gaps of these glasses can miss those of real films by about 2 eV either way. Silica's is 9.9 eV against a measured 8.9 (Afanas'ev and Stesmans, 2000), and MgO's barriers on GaN are 2.3 eV for holes and 0.1 for electrons, against a measured 1.2 and 2.8 (Supardan and colleagues, 2019)."], "quench_ps": 13.8, "partly_crystallised": false, "strongest_bragg_peak_of_the_cations": 0.186, "barriers_ev": {"electrons": 3.436, "holes": 2.724}, "r2scan_gap_at_one_k_point_ev": 2.477, "largest_force_left_ev_angstrom": 0.079, "structure_from_learned_potential": {"lattice_angstrom": [[9.228, 5.328, 0.0], [-9.228, 5.328, 0.0], [0.0, 0.0, 45.993]], "sites_fractional": [["Si", 0.0005, 0.5013, 0.593], ["Si", 0.1569, 0.8199, 0.5967], ["Si", 0.0079, 0.0005, 0.5967], ["Si", 0.1642, 0.3339, 0.5947], ["Si", 0.3348, 0.6691, 0.5941], ["Si", 0.3314, 0.1714, 0.5959], ["Si", 0.4991, 0.5081, 0.5963], ["Si", 0.6672, 0.8406, 0.5958], ["Si", 0.4941, 0.9991, 0.5973], ["Si", 0.6658, 0.3308, 0.5957], ["Si", 0.8271, 0.6644, 0.5968], ["Si", 0.8288, 0.1739, 0.5968], ["C", 0.1682, 0.6663, 0.5806], ["C", 0.3247, 0.9971, 0.5839], ["C", 0.166, 0.1684, 0.5815], ["C", 0.3318, 0.5005, 0.5815], ["C", 0.5002, 0.8368, 0.5818], ["C", 0.5007, 0.3382, 0.5839], ["C", 0.666, 0.6712, 0.5825], ["C", 0.8387, 0.0066, 0.5848], ["C", 0.6607, 0.1636, 0.5817], ["C", 0.8311, 0.5005, 0.5821], ["C", 0.9959, 0.829, 0.5829], ["C", 0.9976, 0.3333, 0.5816], ["Si", 0.1674, 0.6672, 0.5403], ["Si", 0.3313, 0.9991, 0.5419], ["Si", 0.1663, 0.1666, 0.5408], ["Si", 0.3332, 0.4999, 0.5407], ["Si", 0.5002, 0.8344, 0.541], ["Si", 0.5002, 0.3343, 0.5416], ["Si", 0.6666, 0.6675, 0.5413], ["Si", 0.8346, 0.0016, 0.542], ["Si", 0.6654, 0.1656, 0.5411], ["Si", 0.8326, 0.5002, 0.541], ["Si", 0.9992, 0.8324, 0.5415], ["Si", 0.9993, 0.3328, 0.5408], ["C", 0.1667, 0.5, 0.5275], ["C", 0.3333, 0.8333, 0.5275], ["C", 0.1667, 1.0, 0.5275], ["C", 0.3333, 0.3333, 0.5275], ["C", 0.5, 0.6667, 0.5275], ["C", 0.5, 0.1667, 0.5275], ["C", 0.6667, 0.5, 0.5275], ["C", 0.8333, 0.8333, 0.5275], ["C", 0.6667, 1.0, 0.5275], ["C", 0.8333, 0.3333, 0.5275], ["C", 0.0, 0.6667, 0.5275], ["C", 0.0, 0.1667, 0.5275], ["Si", 0.1667, 0.5, 0.4863], ["Si", 0.3333, 0.8333, 0.4863], ["Si", 0.1667, 1.0, 0.4863], ["Si", 0.3333, 0.3333, 0.4863], ["Si", 0.5, 0.6667, 0.4863], ["Si", 0.5, 0.1667, 0.4863], ["Si", 0.6667, 0.5, 0.4863], ["Si", 0.8333, 0.8333, 0.4863], ["Si", 0.6667, 1.0, 0.4863], ["Si", 0.8333, 0.3333, 0.4863], ["Si", 0.0, 0.6667, 0.4863], ["Si", 0.0, 0.1667, 0.4863], ["C", 0.1667, 0.6667, 0.4726], ["C", 0.3333, 0.0, 0.4726], ["C", 0.1667, 0.1667, 0.4726], ["C", 0.3333, 0.5, 0.4726], ["C", 0.5, 0.8333, 0.4726], ["C", 0.5, 0.3333, 0.4726], ["C", 0.6667, 0.6667, 0.4726], ["C", 0.8333, 0.0, 0.4726], ["C", 0.6667, 0.1667, 0.4726], ["C", 0.8333, 0.5, 0.4726], ["C", 0.0, 0.8333, 0.4726], ["C", 0.0, 0.3333, 0.4726], ["Si", 0.1667, 0.6667, 0.4316], ["Si", 0.3333, 0.0, 0.4316], ["Si", 0.1667, 0.1667, 0.4316], ["Si", 0.3333, 0.5, 0.4316], ["Si", 0.5, 0.8333, 0.4316], ["Si", 0.5, 0.3333, 0.4316], ["Si", 0.6667, 0.6667, 0.4316], ["Si", 0.8333, 0.0, 0.4316], ["Si", 0.6667, 0.1667, 0.4316], ["Si", 0.8333, 0.5, 0.4316], ["Si", 0.0, 0.8333, 0.4316], ["Si", 0.0, 0.3333, 0.4316], ["C", 1.0, 0.5, 0.418], ["C", 0.1667, 0.8333, 0.418], ["C", 0.0, 0.0, 0.418], ["C", 0.1667, 0.3333, 0.418], ["C", 0.3333, 0.6667, 0.418], ["C", 0.3333, 0.1667, 0.418], ["C", 0.5, 0.5, 0.418], ["C", 0.6667, 0.8333, 0.418], ["C", 0.5, 1.0, 0.418], ["C", 0.6667, 0.3333, 0.418], ["C", 0.8333, 0.6667, 0.418], ["C", 0.8333, 0.1667, 0.418], ["Si", 1.0, 0.5, 0.3769], ["Si", 0.1667, 0.8333, 0.3769], ["Si", 0.0, 0.0, 0.3769], ["Si", 0.1667, 0.3333, 0.3769], ["Si", 0.3333, 0.6667, 0.3769], ["Si", 0.3333, 0.1667, 0.3769], ["Si", 0.5, 0.5, 0.3769], ["Si", 0.6667, 0.8333, 0.3769], ["Si", 0.5, 1.0, 0.3769], ["Si", 0.6667, 0.3333, 0.3769], ["Si", 0.8333, 0.6667, 0.3769], ["Si", 0.8333, 0.1667, 0.3769], ["C", 0.1667, 0.6667, 0.3631], ["C", 0.3333, 0.0, 0.3631], ["C", 0.1667, 0.1667, 0.3631], ["C", 0.3333, 0.5, 0.3631], ["C", 0.5, 0.8333, 0.3631], ["C", 0.5, 0.3333, 0.3631], ["C", 0.6667, 0.6667, 0.3631], ["C", 0.8333, 0.0, 0.3631], ["C", 0.6667, 0.1667, 0.3631], ["C", 0.8333, 0.5, 0.3631], ["C", 0.0, 0.8333, 0.3631], ["C", 0.0, 0.3333, 0.3631], ["H", 0.1667, 0.6667, 0.3399], ["H", 0.3333, 0.0, 0.3399], ["H", 0.1667, 0.1667, 0.3399], ["H", 0.3333, 0.5, 0.3399], ["H", 0.5, 0.8333, 0.3399], ["H", 0.5, 0.3333, 0.3399], ["H", 0.6667, 0.6667, 0.3399], ["H", 0.8333, 0.0, 0.3399], ["H", 0.6667, 0.1667, 0.3399], ["H", 0.8333, 0.5, 0.3399], ["H", 0.0, 0.8333, 0.3399], ["H", 0.0, 0.3333, 0.3399], ["Si", 0.999, 0.5014, 0.0008], ["Si", 0.1663, 0.8349, 0.9994], ["Si", 0.0034, 0.0045, 0.0], ["Si", 0.1774, 0.3381, 0.9973], ["Si", 0.3374, 0.6745, 0.0012], ["Si", 0.3325, 0.1699, 0.9997], ["Si", 0.5058, 0.5, 0.0002], ["Si", 0.6654, 0.8307, 0.0021], ["Si", 0.5013, 0.9982, 0.9999], ["Si", 0.664, 0.3369, 0.0014], ["Si", 0.8314, 0.6732, 0.0011], ["Si", 0.8394, 0.1734, 0.9989], ["C", 0.1664, 0.6687, 0.0135], ["C", 0.3345, 0.0023, 0.0124], ["C", 0.168, 0.1705, 0.0134], ["C", 0.3387, 0.505, 0.0122], ["C", 0.5032, 0.8365, 0.0153], ["C", 0.4975, 0.3325, 0.0149], ["C", 0.6657, 0.6661, 0.0155], ["C", 0.8343, 0.003, 0.0126], ["C", 0.6689, 0.1695, 0.0122], ["C", 0.8331, 0.5045, 0.0136], ["C", 0.0016, 0.8369, 0.0136], ["C", 0.0074, 0.337, 0.0128], ["Si", 0.1664, 0.667, 0.0548], ["Si", 0.3334, 0.0005, 0.0543], ["Si", 0.1668, 0.1677, 0.0546], ["Si", 0.3341, 0.5005, 0.0542], ["Si", 0.5006, 0.8338, 0.0555], ["Si", 0.4992, 0.333, 0.0553], ["Si", 0.666, 0.666, 0.0557], ["Si", 0.8338, 0.0011, 0.0545], ["Si", 0.6671, 0.1669, 0.0543], ["Si", 0.8332, 0.5011, 0.0549], ["Si", 0.0005, 0.8341, 0.0548], ["Si", 0.002, 0.3337, 0.0543], ["C", 0.1667, 0.5, 0.0683], ["C", 0.3333, 0.8333, 0.0683], ["C", 0.1667, 1.0, 0.0683], ["C", 0.3333, 0.3333, 0.0683], ["C", 0.5, 0.6667, 0.0683], ["C", 0.5, 0.1667, 0.0683], ["C", 0.6667, 0.5, 0.0683], ["C", 0.8333, 0.8333, 0.0683], ["C", 0.6667, 1.0, 0.0683], ["C", 0.8333, 0.3333, 0.0683], ["C", 0.0, 0.6667, 0.0683], ["C", 0.0, 0.1667, 0.0683], ["Si", 0.1667, 0.5, 0.1095], ["Si", 0.3333, 0.8333, 0.1095], ["Si", 0.1667, 1.0, 0.1095], ["Si", 0.3333, 0.3333, 0.1095], ["Si", 0.5, 0.6667, 0.1095], ["Si", 0.5, 0.1667, 0.1095], ["Si", 0.6667, 0.5, 0.1095], ["Si", 0.8333, 0.8333, 0.1095], ["Si", 0.6667, 1.0, 0.1095], ["Si", 0.8333, 0.3333, 0.1095], ["Si", 0.0, 0.6667, 0.1095], ["Si", 0.0, 0.1667, 0.1095], ["C", 0.1667, 0.6667, 0.1232], ["C", 0.3333, 0.0, 0.1232], ["C", 0.1667, 0.1667, 0.1232], ["C", 0.3333, 0.5, 0.1232], ["C", 0.5, 0.8333, 0.1232], ["C", 0.5, 0.3333, 0.1232], ["C", 0.6667, 0.6667, 0.1232], ["C", 0.8333, 0.0, 0.1232], ["C", 0.6667, 0.1667, 0.1232], ["C", 0.8333, 0.5, 0.1232], ["C", 0.0, 0.8333, 0.1232], ["C", 0.0, 0.3333, 0.1232], ["Si", 0.1667, 0.6667, 0.1642], ["Si", 0.3333, 0.0, 0.1642], ["Si", 0.1667, 0.1667, 0.1642], ["Si", 0.3333, 0.5, 0.1642], ["Si", 0.5, 0.8333, 0.1642], ["Si", 0.5, 0.3333, 0.1642], ["Si", 0.6667, 0.6667, 0.1642], ["Si", 0.8333, 0.0, 0.1642], ["Si", 0.6667, 0.1667, 0.1642], ["Si", 0.8333, 0.5, 0.1642], ["Si", 0.0, 0.8333, 0.1642], ["Si", 0.0, 0.3333, 0.1642], ["C", 1.0, 0.5, 0.1778], ["C", 0.1667, 0.8333, 0.1778], ["C", 0.0, 0.0, 0.1778], ["C", 0.1667, 0.3333, 0.1778], ["C", 0.3333, 0.6667, 0.1778], ["C", 0.3333, 0.1667, 0.1778], ["C", 0.5, 0.5, 0.1778], ["C", 0.6667, 0.8333, 0.1778], ["C", 0.5, 1.0, 0.1778], ["C", 0.6667, 0.3333, 0.1778], ["C", 0.8333, 0.6667, 0.1778], ["C", 0.8333, 0.1667, 0.1778], ["Si", 1.0, 0.5, 0.219], ["Si", 0.1667, 0.8333, 0.219], ["Si", 0.0, 0.0, 0.219], ["Si", 0.1667, 0.3333, 0.219], ["Si", 0.3333, 0.6667, 0.219], ["Si", 0.3333, 0.1667, 0.219], ["Si", 0.5, 0.5, 0.219], ["Si", 0.6667, 0.8333, 0.219], ["Si", 0.5, 1.0, 0.219], ["Si", 0.6667, 0.3333, 0.219], ["Si", 0.8333, 0.6667, 0.219], ["Si", 0.8333, 0.1667, 0.219], ["C", 0.1667, 0.6667, 0.2327], ["C", 0.3333, 0.0, 0.2327], ["C", 0.1667, 0.1667, 0.2327], ["C", 0.3333, 0.5, 0.2327], ["C", 0.5, 0.8333, 0.2327], ["C", 0.5, 0.3333, 0.2327], ["C", 0.6667, 0.6667, 0.2327], ["C", 0.8333, 0.0, 0.2327], ["C", 0.6667, 0.1667, 0.2327], ["C", 0.8333, 0.5, 0.2327], ["C", 0.0, 0.8333, 0.2327], ["C", 0.0, 0.3333, 0.2327], ["H", 0.1667, 0.6667, 0.256], ["H", 0.3333, 0.0, 0.256], ["H", 0.1667, 0.1667, 0.256], ["H", 0.3333, 0.5, 0.256], ["H", 0.5, 0.8333, 0.256], ["H", 0.5, 0.3333, 0.256], ["H", 0.6667, 0.6667, 0.256], ["H", 0.8333, 0.0, 0.256], ["H", 0.6667, 0.1667, 0.256], ["H", 0.8333, 0.5, 0.256], ["H", 0.0, 0.8333, 0.256], ["H", 0.0, 0.3333, 0.256], ["Si", 0.0231, 0.3684, 0.8014], ["O", 0.0329, 0.9086, 0.7786], ["B", 0.0746, 0.0104, 0.8548], ["N", 0.0301, 0.56, 0.875], ["O", 0.0387, 0.1965, 0.725], ["Si", 0.4193, 0.6081, 0.6511], ["O", 0.7442, 0.0215, 0.683], ["Si", 0.7834, 0.6259, 0.8152], ["N", 0.5048, 0.567, 0.7123], ["O", 0.6085, 0.4234, 0.9212], ["O", 0.0704, 0.3902, 0.9251], ["Si", 0.1562, 0.1519, 0.7152], ["N", 0.601, 0.9441, 0.7822], ["O", 0.0134, 0.01, 0.9646], ["O", 0.1887, 0.5102, 0.8472], ["B", 0.5652, 0.7708, 0.8555], ["O", 0.4611, 0.2654, 0.811], ["O", 0.3404, 0.6687, 0.6299], ["O", 0.499, 0.5412, 0.6317], ["O", 0.9092, 0.373, 0.8243], ["O", 0.2903, 0.6979, 0.8815], ["O", 0.5005, 0.7859, 0.7282], ["Si", 0.381, 0.4383, 0.7365], ["O", 0.4533, 0.0777, 0.7799], ["B", 0.4386, 0.834, 0.9516], ["O", 0.5196, 0.1042, 0.8727], ["O", 0.957, 0.2829, 0.771], ["O", 0.6334, 0.5376, 0.8328], ["Si", 0.8929, 0.4699, 0.8496], ["O", 0.9823, 0.4174, 0.7203], ["B", 0.6381, 0.5612, 0.704], ["Si", 0.4713, 0.3968, 0.8308], ["Si", 0.2716, 0.2437, 0.8822], ["O", 0.6763, 0.3221, 0.6309], ["O", 0.0465, 0.9958, 0.6317], ["O", 0.293, 0.4817, 0.6703], ["B", 0.0102, 0.6329, 0.8994], ["O", 0.5294, 0.4878, 0.9646], ["O", 0.1655, 0.3311, 0.63], ["B", 0.1731, 0.5906, 0.8683], ["O", 0.8514, 0.7995, 0.8144], ["O", 0.326, 0.5324, 0.9206], ["O", 0.8045, 0.3339, 0.9217], ["O", 0.8689, 0.0641, 0.8196], ["B", 0.7672, 0.2857, 0.6455], ["Si", 0.6936, 0.9991, 0.8154], ["O", 0.5198, 0.738, 0.6764], ["N", 0.2142, 0.3406, 0.9596], ["O", 0.941, 0.9869, 0.8636], ["O", 0.2751, 0.9872, 0.6662], ["O", 0.421, 0.3381, 0.8638], ["O", 0.1267, 0.7682, 0.6319], ["O", 0.8176, 0.6982, 0.9658], ["O", 0.01, 0.5108, 0.6284], ["N", 0.6833, 0.9093, 0.8478], ["B", 0.9936, 0.896, 0.807], ["O", 0.4943, 0.9679, 0.9648], ["O", 0.164, 0.831, 0.9641], ["O", 0.1355, 0.0167, 0.7346], ["O", 0.1192, 0.7188, 0.9181], ["Si", 0.0478, 0.3369, 0.7402], ["O", 0.9019, 0.6057, 0.8324], ["O", 0.2633, 0.1279, 0.7788], ["B", 0.256, 0.549, 0.7719], ["O", 0.3263, 0.1837, 0.964], ["Si", 0.9694, 0.4276, 0.6853], ["Si", 0.9251, 0.3471, 0.9439], ["Si", 0.4037, 0.6851, 0.9026], ["O", 0.6696, 0.7402, 0.763], ["O", 0.858, 0.1986, 0.9633], ["B", 0.7638, 0.6685, 0.659], ["O", 0.1412, 0.5297, 0.7892], ["Si", 0.5429, 0.7859, 0.7634], ["O", 0.1915, 0.0758, 0.8725], ["O", 0.3825, 0.4682, 0.8164], ["N", 0.4786, 0.9942, 0.634], ["N", 0.7318, 0.3691, 0.8691], ["O", 0.3188, 0.2848, 0.7205], ["O", 0.7601, 0.565, 0.7824], ["O", 0.6637, 0.808, 0.9666], ["O", 0.797, 0.8013, 0.6699], ["O", 0.981, 0.4877, 0.9655], ["O", 0.8707, 0.6001, 0.9056], ["B", 0.5065, 0.6999, 0.7072], ["O", 0.6599, 0.8508, 0.6309], ["B", 0.9791, 0.933, 0.9389], ["Si", 0.7473, 0.4297, 0.9051], ["O", 0.0947, 0.9704, 0.8278], ["B", 0.1486, 0.0174, 0.7642], ["B", 0.2061, 0.4286, 0.9349], ["O", 0.169, 0.3068, 0.8711], ["B", 0.1564, 0.3691, 0.8463], ["N", 0.2335, 0.4556, 0.7474], ["B", 0.3937, 0.159, 0.7904], ["B", 0.5552, 0.0498, 0.7907], ["B", 0.0663, 0.6333, 0.6454], ["B", 0.1207, 0.8215, 0.9359], ["O", 0.8375, 0.8635, 0.9298], ["O", 0.6781, 0.5515, 0.6763], ["O", 0.3512, 0.7052, 0.9663], ["O", 0.3212, 0.1853, 0.6315], ["B", 0.3797, 0.9893, 0.6507], ["O", 0.5367, 0.7044, 0.8821], ["O", 0.8206, 0.2061, 0.6315], ["Si", 0.7077, 0.8883, 0.6651], ["O", 0.1415, 0.1222, 0.6807], ["O", 0.6525, 0.3501, 0.9662], ["O", 0.8126, 0.6518, 0.6324], ["Si", 0.1902, 0.0713, 0.6525], ["B", 0.4178, 0.6099, 0.8113], ["B", 0.5948, 0.4202, 0.9508], ["O", 0.1035, 0.2993, 0.8206], ["O", 0.6349, 0.1162, 0.8156], ["B", 0.2749, 0.2558, 0.947], ["O", 0.4668, 0.8256, 0.9236], ["N", 0.3989, 0.652, 0.782], ["B", 0.8388, 0.9838, 0.8457], ["O", 0.2884, 0.2531, 0.9172], ["O", 0.4942, 0.4514, 0.762], ["O", 0.0435, 0.3404, 0.6718], ["O", 0.0791, 0.9137, 0.9245], ["O", 0.4722, 0.7104, 0.8323], ["B", 0.7646, 0.7833, 0.9534], ["Si", 0.6619, 0.5841, 0.7582], ["B", 0.1651, 0.3826, 0.6571], ["O", 0.8061, 0.3421, 0.6729], ["O", 0.0533, 0.6021, 0.6746], ["O", 0.7229, 0.5675, 0.7267], ["B", 0.6201, 0.225, 0.8679]]}, "structure_after_r2scan": {"lattice_angstrom": [[9.228, 5.328, 0.0], [-9.228, 5.328, 0.0], [0.0, 0.0, 45.993]], "sites_fractional": [["Si", 0.9996, 0.4986, 0.5931], ["Si", 0.1553, 0.8168, 0.597], ["Si", 0.0073, 0.9979, 0.5965], ["Si", 0.1631, 0.3311, 0.5946], ["Si", 0.3342, 0.6667, 0.5941], ["Si", 0.3308, 0.1691, 0.596], ["Si", 0.4981, 0.505, 0.5959], ["Si", 0.6665, 0.8378, 0.5959], ["Si", 0.4938, 0.9971, 0.5974], ["Si", 0.6658, 0.3292, 0.5958], ["Si", 0.8265, 0.6624, 0.5966], ["Si", 0.8283, 0.1712, 0.5967], ["C", 0.1676, 0.6641, 0.5808], ["C", 0.3243, 0.995, 0.5841], ["C", 0.1656, 0.1665, 0.5815], ["C", 0.3306, 0.498, 0.5815], ["C", 0.4997, 0.8347, 0.5819], ["C", 0.5002, 0.3358, 0.5839], ["C", 0.6653, 0.669, 0.5824], ["C", 0.838, 0.0041, 0.5848], ["C", 0.6603, 0.1619, 0.5816], ["C", 0.8308, 0.4989, 0.5821], ["C", 0.9952, 0.8268, 0.5828], ["C", 0.9972, 0.3313, 0.5815], ["Si", 0.1673, 0.6669, 0.5404], ["Si", 0.3309, 0.9985, 0.542], ["Si", 0.1662, 0.1663, 0.5409], ["Si", 0.3329, 0.4996, 0.5408], ["Si", 0.5001, 0.8341, 0.5411], ["Si", 0.5001, 0.3339, 0.5417], ["Si", 0.6666, 0.6672, 0.5413], ["Si", 0.8346, 0.0013, 0.542], ["Si", 0.6652, 0.1653, 0.5412], ["Si", 0.8326, 0.4999, 0.5411], ["Si", 0.9992, 0.8319, 0.5415], ["Si", 0.9992, 0.3325, 0.5408], ["C", 0.1667, 0.5, 0.5275], ["C", 0.3333, 0.8333, 0.5275], ["C", 0.1667, 1.0, 0.5275], ["C", 0.3333, 0.3333, 0.5275], ["C", 0.5, 0.6667, 0.5275], ["C", 0.5, 0.1667, 0.5275], ["C", 0.6667, 0.5, 0.5275], ["C", 0.8333, 0.8333, 0.5275], ["C", 0.6667, 1.0, 0.5275], ["C", 0.8333, 0.3333, 0.5275], ["C", 0.0, 0.6667, 0.5275], ["C", 0.0, 0.1667, 0.5275], ["Si", 0.1667, 0.5, 0.4863], ["Si", 0.3333, 0.8333, 0.4863], ["Si", 0.1667, 1.0, 0.4863], ["Si", 0.3333, 0.3333, 0.4863], ["Si", 0.5, 0.6667, 0.4863], ["Si", 0.5, 0.1667, 0.4863], ["Si", 0.6667, 0.5, 0.4863], ["Si", 0.8333, 0.8333, 0.4863], ["Si", 0.6667, 1.0, 0.4863], ["Si", 0.8333, 0.3333, 0.4863], ["Si", 0.0, 0.6667, 0.4863], ["Si", 0.0, 0.1667, 0.4863], ["C", 0.1667, 0.6667, 0.4726], ["C", 0.3333, 0.0, 0.4726], ["C", 0.1667, 0.1667, 0.4726], ["C", 0.3333, 0.5, 0.4726], ["C", 0.5, 0.8333, 0.4726], ["C", 0.5, 0.3333, 0.4726], ["C", 0.6667, 0.6667, 0.4726], ["C", 0.8333, 0.0, 0.4726], ["C", 0.6667, 0.1667, 0.4726], ["C", 0.8333, 0.5, 0.4726], ["C", 0.0, 0.8333, 0.4726], ["C", 0.0, 0.3333, 0.4726], ["Si", 0.1667, 0.6667, 0.4316], ["Si", 0.3333, 0.0, 0.4316], ["Si", 0.1667, 0.1667, 0.4316], ["Si", 0.3333, 0.5, 0.4316], ["Si", 0.5, 0.8333, 0.4316], ["Si", 0.5, 0.3333, 0.4316], ["Si", 0.6667, 0.6667, 0.4316], ["Si", 0.8333, 0.0, 0.4316], ["Si", 0.6667, 0.1667, 0.4316], ["Si", 0.8333, 0.5, 0.4316], ["Si", 0.0, 0.8333, 0.4316], ["Si", 0.0, 0.3333, 0.4316], ["C", 1.0, 0.5, 0.418], ["C", 0.1667, 0.8333, 0.418], ["C", 0.0, 0.0, 0.418], ["C", 0.1667, 0.3333, 0.418], ["C", 0.3333, 0.6667, 0.418], ["C", 0.3333, 0.1667, 0.418], ["C", 0.5, 0.5, 0.418], ["C", 0.6667, 0.8333, 0.418], ["C", 0.5, 1.0, 0.418], ["C", 0.6667, 0.3333, 0.418], ["C", 0.8333, 0.6667, 0.418], ["C", 0.8333, 0.1667, 0.418], ["Si", 1.0, 0.5, 0.3769], ["Si", 0.1667, 0.8333, 0.3769], ["Si", 0.0, 0.0, 0.3769], ["Si", 0.1667, 0.3333, 0.3769], ["Si", 0.3333, 0.6667, 0.3769], ["Si", 0.3333, 0.1667, 0.3769], ["Si", 0.5, 0.5, 0.3769], ["Si", 0.6667, 0.8333, 0.3769], ["Si", 0.5, 1.0, 0.3769], ["Si", 0.6667, 0.3333, 0.3769], ["Si", 0.8333, 0.6667, 0.3769], ["Si", 0.8333, 0.1667, 0.3769], ["C", 0.1667, 0.6667, 0.3631], ["C", 0.3333, 0.0, 0.3631], ["C", 0.1667, 0.1667, 0.3631], ["C", 0.3333, 0.5, 0.3631], ["C", 0.5, 0.8333, 0.3631], ["C", 0.5, 0.3333, 0.3631], ["C", 0.6667, 0.6667, 0.3631], ["C", 0.8333, 0.0, 0.3631], ["C", 0.6667, 0.1667, 0.3631], ["C", 0.8333, 0.5, 0.3631], ["C", 0.0, 0.8333, 0.3631], ["C", 0.0, 0.3333, 0.3631], ["H", 0.1667, 0.6667, 0.3399], ["H", 0.3333, 0.0, 0.3399], ["H", 0.1667, 0.1667, 0.3399], ["H", 0.3333, 0.5, 0.3399], ["H", 0.5, 0.8333, 0.3399], ["H", 0.5, 0.3333, 0.3399], ["H", 0.6667, 0.6667, 0.3399], ["H", 0.8333, 0.0, 0.3399], ["H", 0.6667, 0.1667, 0.3399], ["H", 0.8333, 0.5, 0.3399], ["H", 0.0, 0.8333, 0.3399], ["H", 0.0, 0.3333, 0.3399], ["Si", 0.9992, 0.4988, 0.0008], ["Si", 0.1659, 0.8317, 0.9992], ["Si", 0.0036, 0.0019, 0.9999], ["Si", 0.1777, 0.3348, 0.9972], ["Si", 0.337, 0.6716, 0.0011], ["Si", 0.3333, 0.1666, 0.0001], ["Si", 0.5064, 0.4978, 1.0], ["Si", 0.6654, 0.8285, 0.002], ["Si", 0.501, 0.9953, 0.9996], ["Si", 0.6646, 0.3345, 0.0013], ["Si", 0.8317, 0.6709, 0.0011], ["Si", 0.8397, 0.1713, 0.9988], ["C", 0.1664, 0.6662, 0.0135], ["C", 0.3345, 0.9992, 0.0123], ["C", 0.1681, 0.1676, 0.0135], ["C", 0.3388, 0.5028, 0.012], ["C", 0.5032, 0.834, 0.0152], ["C", 0.4982, 0.3305, 0.0149], ["C", 0.6659, 0.6642, 0.0155], ["C", 0.8346, 0.001, 0.0125], ["C", 0.6687, 0.1668, 0.012], ["C", 0.8335, 0.5025, 0.0135], ["C", 0.0019, 0.8346, 0.0135], ["C", 0.0073, 0.3348, 0.0129], ["Si", 0.1663, 0.6665, 0.0546], ["Si", 0.3334, 0.9999, 0.0542], ["Si", 0.1667, 0.1672, 0.0545], ["Si", 0.3342, 0.5002, 0.0541], ["Si", 0.5007, 0.8334, 0.0554], ["Si", 0.4992, 0.3327, 0.0552], ["Si", 0.6659, 0.6655, 0.0555], ["Si", 0.8337, 0.0007, 0.0543], ["Si", 0.6668, 0.1663, 0.0541], ["Si", 0.8333, 0.5009, 0.0548], ["Si", 0.0005, 0.8336, 0.0547], ["Si", 0.0022, 0.3334, 0.0542], ["C", 0.1667, 0.5, 0.0683], ["C", 0.3333, 0.8333, 0.0683], ["C", 0.1667, 1.0, 0.0683], ["C", 0.3333, 0.3333, 0.0683], ["C", 0.5, 0.6667, 0.0683], ["C", 0.5, 0.1667, 0.0683], ["C", 0.6667, 0.5, 0.0683], ["C", 0.8333, 0.8333, 0.0683], ["C", 0.6667, 1.0, 0.0683], ["C", 0.8333, 0.3333, 0.0683], ["C", 0.0, 0.6667, 0.0683], ["C", 0.0, 0.1667, 0.0683], ["Si", 0.1667, 0.5, 0.1095], ["Si", 0.3333, 0.8333, 0.1095], ["Si", 0.1667, 1.0, 0.1095], ["Si", 0.3333, 0.3333, 0.1095], ["Si", 0.5, 0.6667, 0.1095], ["Si", 0.5, 0.1667, 0.1095], ["Si", 0.6667, 0.5, 0.1095], ["Si", 0.8333, 0.8333, 0.1095], ["Si", 0.6667, 1.0, 0.1095], ["Si", 0.8333, 0.3333, 0.1095], ["Si", 0.0, 0.6667, 0.1095], ["Si", 0.0, 0.1667, 0.1095], ["C", 0.1667, 0.6667, 0.1232], ["C", 0.3333, 0.0, 0.1232], ["C", 0.1667, 0.1667, 0.1232], ["C", 0.3333, 0.5, 0.1232], ["C", 0.5, 0.8333, 0.1232], ["C", 0.5, 0.3333, 0.1232], ["C", 0.6667, 0.6667, 0.1232], ["C", 0.8333, 0.0, 0.1232], ["C", 0.6667, 0.1667, 0.1232], ["C", 0.8333, 0.5, 0.1232], ["C", 0.0, 0.8333, 0.1232], ["C", 0.0, 0.3333, 0.1232], ["Si", 0.1667, 0.6667, 0.1642], ["Si", 0.3333, 0.0, 0.1642], ["Si", 0.1667, 0.1667, 0.1642], ["Si", 0.3333, 0.5, 0.1642], ["Si", 0.5, 0.8333, 0.1642], ["Si", 0.5, 0.3333, 0.1642], ["Si", 0.6667, 0.6667, 0.1642], ["Si", 0.8333, 0.0, 0.1642], ["Si", 0.6667, 0.1667, 0.1642], ["Si", 0.8333, 0.5, 0.1642], ["Si", 0.0, 0.8333, 0.1642], ["Si", 0.0, 0.3333, 0.1642], ["C", 1.0, 0.5, 0.1778], ["C", 0.1667, 0.8333, 0.1778], ["C", 0.0, 0.0, 0.1778], ["C", 0.1667, 0.3333, 0.1778], ["C", 0.3333, 0.6667, 0.1778], ["C", 0.3333, 0.1667, 0.1778], ["C", 0.5, 0.5, 0.1778], ["C", 0.6667, 0.8333, 0.1778], ["C", 0.5, 1.0, 0.1778], ["C", 0.6667, 0.3333, 0.1778], ["C", 0.8333, 0.6667, 0.1778], ["C", 0.8333, 0.1667, 0.1778], ["Si", 1.0, 0.5, 0.219], ["Si", 0.1667, 0.8333, 0.219], ["Si", 0.0, 0.0, 0.219], ["Si", 0.1667, 0.3333, 0.219], ["Si", 0.3333, 0.6667, 0.219], ["Si", 0.3333, 0.1667, 0.219], ["Si", 0.5, 0.5, 0.219], ["Si", 0.6667, 0.8333, 0.219], ["Si", 0.5, 1.0, 0.219], ["Si", 0.6667, 0.3333, 0.219], ["Si", 0.8333, 0.6667, 0.219], ["Si", 0.8333, 0.1667, 0.219], ["C", 0.1667, 0.6667, 0.2327], ["C", 0.3333, 0.0, 0.2327], ["C", 0.1667, 0.1667, 0.2327], ["C", 0.3333, 0.5, 0.2327], ["C", 0.5, 0.8333, 0.2327], ["C", 0.5, 0.3333, 0.2327], ["C", 0.6667, 0.6667, 0.2327], ["C", 0.8333, 0.0, 0.2327], ["C", 0.6667, 0.1667, 0.2327], ["C", 0.8333, 0.5, 0.2327], ["C", 0.0, 0.8333, 0.2327], ["C", 0.0, 0.3333, 0.2327], ["H", 0.1667, 0.6667, 0.256], ["H", 0.3333, 0.0, 0.256], ["H", 0.1667, 0.1667, 0.256], ["H", 0.3333, 0.5, 0.256], ["H", 0.5, 0.8333, 0.256], ["H", 0.5, 0.3333, 0.256], ["H", 0.6667, 0.6667, 0.256], ["H", 0.8333, 0.0, 0.256], ["H", 0.6667, 0.1667, 0.256], ["H", 0.8333, 0.5, 0.256], ["H", 0.0, 0.8333, 0.256], ["H", 0.0, 0.3333, 0.256], ["Si", 0.025, 0.3448, 0.803], ["O", 0.0444, 0.8841, 0.778], ["B", 0.0842, 0.9963, 0.8535], ["N", 0.0304, 0.5513, 0.8746], ["O", 0.0352, 0.1829, 0.7252], ["Si", 0.4171, 0.6013, 0.6507], ["O", 0.7371, 0.0126, 0.6833], ["Si", 0.7854, 0.6062, 0.814], ["N", 0.4991, 0.5539, 0.7116], ["O", 0.6093, 0.4172, 0.921], ["O", 0.0747, 0.3878, 0.9255], ["Si", 0.1527, 0.139, 0.7151], ["N", 0.5999, 0.9309, 0.7813], ["O", 0.014, 0.0067, 0.9644], ["O", 0.1893, 0.492, 0.8493], ["B", 0.5673, 0.7637, 0.855], ["O", 0.4567, 0.2533, 0.8112], ["O", 0.3399, 0.6648, 0.63], ["O", 0.4965, 0.535, 0.6313], ["O", 0.9119, 0.3439, 0.827], ["O", 0.2896, 0.6869, 0.882], ["O", 0.4928, 0.77, 0.728], ["Si", 0.3768, 0.4258, 0.7361], ["O", 0.4498, 0.0617, 0.7813], ["B", 0.4397, 0.8288, 0.9515], ["O", 0.5206, 0.0909, 0.8722], ["O", 0.9581, 0.2665, 0.7719], ["O", 0.6369, 0.5241, 0.8323], ["Si", 0.8936, 0.4502, 0.8496], ["O", 0.9768, 0.4025, 0.721], ["B", 0.6322, 0.5488, 0.7031], ["Si", 0.4723, 0.387, 0.8309], ["Si", 0.2736, 0.2297, 0.8827], ["O", 0.6775, 0.3205, 0.631], ["O", 0.0473, 0.9913, 0.6313], ["O", 0.29, 0.4764, 0.6699], ["B", 0.0093, 0.626, 0.8985], ["O", 0.5314, 0.4846, 0.9644], ["O", 0.1615, 0.3239, 0.6299], ["B", 0.1732, 0.5777, 0.869], ["O", 0.8631, 0.7808, 0.8142], ["O", 0.3314, 0.5246, 0.9205], ["O", 0.8081, 0.3316, 0.9218], ["O", 0.874, 0.0456, 0.8162], ["B", 0.7656, 0.2803, 0.6455], ["Si", 0.6992, 0.9861, 0.8135], ["O", 0.5199, 0.7285, 0.6761], ["N", 0.2171, 0.3347, 0.9595], ["O", 0.9505, 0.9764, 0.8609], ["O", 0.2749, 0.9826, 0.6659], ["O", 0.4214, 0.3289, 0.864], ["O", 0.1231, 0.7617, 0.6323], ["O", 0.8176, 0.6962, 0.9657], ["O", 0.0089, 0.5051, 0.6285], ["N", 0.6909, 0.8946, 0.8455], ["B", 0.0058, 0.8732, 0.8065], ["O", 0.4943, 0.9629, 0.9645], ["O", 0.1613, 0.8246, 0.9639], ["O", 0.1335, 0.0035, 0.7342], ["O", 0.1159, 0.712, 0.9177], ["Si", 0.0446, 0.3228, 0.7407], ["O", 0.9009, 0.574, 0.8288], ["O", 0.2636, 0.1154, 0.778], ["B", 0.2542, 0.5327, 0.7728], ["O", 0.3283, 0.1774, 0.9644], ["Si", 0.966, 0.4178, 0.686], ["Si", 0.9288, 0.3446, 0.944], ["Si", 0.4068, 0.6778, 0.9026], ["O", 0.665, 0.7252, 0.7628], ["O", 0.8607, 0.1961, 0.9633], ["B", 0.7629, 0.6642, 0.6587], ["O", 0.1426, 0.5078, 0.7916], ["Si", 0.5385, 0.7713, 0.7629], ["O", 0.1989, 0.0639, 0.8718], ["O", 0.3875, 0.4637, 0.8171], ["N", 0.4795, 0.9917, 0.6339], ["N", 0.7321, 0.3571, 0.8693], ["O", 0.315, 0.2725, 0.7201], ["O", 0.7562, 0.5481, 0.781], ["O", 0.6622, 0.8042, 0.9665], ["O", 0.7961, 0.7962, 0.6701], ["O", 0.9823, 0.484, 0.9655], ["O", 0.8694, 0.594, 0.9042], ["B", 0.5012, 0.6863, 0.7068], ["O", 0.6597, 0.8461, 0.631], ["B", 0.9787, 0.9288, 0.9389], ["Si", 0.7477, 0.4233, 0.9047], ["O", 0.1065, 0.9495, 0.8273], ["B", 0.1517, 0.001, 0.7636], ["B", 0.2101, 0.4229, 0.9349], ["O", 0.1657, 0.2882, 0.8731], ["B", 0.1569, 0.3517, 0.8482], ["N", 0.23, 0.4428, 0.7476], ["B", 0.3913, 0.1456, 0.7909], ["B", 0.5549, 0.0361, 0.7909], ["B", 0.0634, 0.6265, 0.6458], ["B", 0.1184, 0.8149, 0.9356], ["O", 0.8369, 0.8607, 0.9298], ["O", 0.6756, 0.5457, 0.6754], ["O", 0.3503, 0.7007, 0.9661], ["O", 0.3206, 0.1823, 0.6316], ["B", 0.3813, 0.9857, 0.6509], ["O", 0.541, 0.7013, 0.882], ["O", 0.8191, 0.2014, 0.6314], ["Si", 0.7043, 0.8806, 0.6653], ["O", 0.1382, 0.1128, 0.6805], ["O", 0.6535, 0.3463, 0.9661], ["O", 0.8134, 0.6503, 0.6322], ["Si", 0.1897, 0.0661, 0.6522], ["B", 0.417, 0.6035, 0.8119], ["B", 0.5961, 0.416, 0.9507], ["O", 0.1106, 0.2809, 0.8222], ["O", 0.6424, 0.1048, 0.8149], ["B", 0.2763, 0.2479, 0.9473], ["O", 0.4696, 0.8185, 0.9235], ["N", 0.3958, 0.6404, 0.7822], ["B", 0.8464, 0.9679, 0.8429], ["O", 0.2894, 0.24, 0.9176], ["O", 0.4895, 0.4379, 0.7616], ["O", 0.0415, 0.3325, 0.6722], ["O", 0.0774, 0.9079, 0.9244], ["O", 0.4665, 0.7041, 0.833], ["B", 0.7635, 0.7801, 0.9534], ["Si", 0.6572, 0.5693, 0.7576], ["B", 0.1622, 0.3757, 0.657], ["O", 0.8033, 0.333, 0.6732], ["O", 0.0497, 0.5927, 0.6751], ["O", 0.7156, 0.5522, 0.7258], ["B", 0.6217, 0.2123, 0.868]]}, "definitions": "The barrier for holes is the channel's valence edge less the insulator's, and that for electrons is the insulator's conduction edge less the channel's. By our own rule, the glass's valence edge passes over one filled level for every 20 anions, which in oxides usually puts it 0.2 to 0.7 eV under the highest, and with nitrogen can put it further. Its conduction edge passes over up to as many empty levels that are spread over fewer than ten atoms.", "run_times": ["r²SCAN and HSE06 on the channel's crystal (8 atoms): 8 s on 16 vCPUs (Intel Xeon).", "melt, quench and vibrations of the glass with PET-MAD, 6 runs (131 atoms): 1,328 to 3,482 s each on 4 vCPUs (AMD EPYC, Intel Xeon).", "r²SCAN relaxation of the glass in the DFT code, 6 runs (131 atoms): 194 to 590 s each on 16 vCPUs (Intel Xeon).", "levels of the glass in the DFT code, once with HSE06 and twice with dielectric-dependent PBE0, 6 runs (131 atoms): 362 to 572 s each on 16 vCPUs (Intel Xeon).", "melt and quench of the insulator on the channel with PET-MAD, 10 runs (297 atoms): 783 to 3,584 s each on 16 vCPUs (AMD EPYC, Intel Xeon).", "r²SCAN relaxation of the stack in the DFT code, 10 runs (393 atoms): 177 to 588 s each on 16 vCPUs (Intel Xeon)."]}